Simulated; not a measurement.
{"conductor": "TiN (rock salt)", "space_group": "Fm-3m (225)", "shape": "a free-standing wire along [111]", "atoms_in_the_bare_cut's_repeat": "Ti27N27", "nominal_diameter_nm_at_r²SCAN's_lattice": 0.94, "series": ["The wires of TiN (rock salt) along [111]"], "about": "The ballistic conductance counts the channels that are open along the current, with the atoms at rest. It's the most that this perfect periodic structure could pass, with ideal contacts, and isn't a resistivity: a real line conducts far less once it's longer than a mean free path, and roughness can scatter its surface's states most.", "method": "Plane-wave PAW DFT in VASP, in r²SCAN, PBEsol and RPBE, at 450 eV, with the datasets N and Ti_pv, about 11 Å of vacuum and no dipole correction. The structure is r²SCAN's, and in PBEsol and RPBE it's scaled evenly to that method's own bulk volume, without being relaxed again. The self-consistent run, which gives the work function, has a Gaussian smearing of 0.06 eV, and k-points that span 60 Å or more. In its fixed potential we took the bands and their slopes at 27 k-points in r²SCAN, on a mesh that is 3 times as fine near the Fermi level. Our own script then continued each level linearly across its cell of that mesh, found the chemical potential at 300 K, and averaged the number of open channels over the electrons' energies. The bulk's values are calculated likewise, along the same direction. The nominal diameter and cross-section are those of a cylinder that holds the conductor's atoms at the bulk's mean volume for an atom. The excess energy is at 0 K, over as much of the bulk crystal as its atoms make. 1 fΩ m² is 10⁻¹⁵ Ω m², and one quantum is 77.5 µS.", "structure_found_by": "Of the round cuts of about this diameter through the crystal, we took the one that breaks the fewest bonds for its girth and keeps near the formula, by a count of bonds and not by DFT. It keeps r²SCAN's bulk lattice along its axis, in the shortest repeat. PBEsol relaxed all its atoms, both as cut and from a shaken start with no symmetry. The shaken one ended no lower, to within 14 meV, so r²SCAN then relaxed the other. Longer repeats and other packings weren't searched, so it needn't be the lowest form, and a real wire might reconstruct or break up. r²SCAN's relaxation has 0.1 eV of smearing, and k-points that span 40 Å or more. With those it also tried a start with parallel moments and one with mixed signs. The cell is 0.626 eV lower with moments, so it was relaxed again with them, and the other methods start from those. Each method's final run also started from larger moments, whose state is taken, with no further relaxation, if it's over 3 meV lower. Another magnetic order may be lower still.", "tests": "Our sums gave free electrons' exact conductance within 1% in one, two and three dimensions, but they can miscount at a node or a small gap, usually upwards, unless the mesh there is very fine. Several metals' bulk conductances are within about 1% of those that a second code, our DFT code, gave by another method, and CoSi's and CuAl2's within 3%. A finer mesh moved most tested bulks' by at most about 1%. In six wires, of Cu, Ru, Mo, NiAl, CoSi and NbAs, a cutoff of 600 eV, 5 Å more vacuum or denser k-points in the self-consistent run moved r²SCAN's conductance by at most 1.3%, its excess energy by 0.2% and its work function by 0.09 eV (2%). Two other settings matter more. ", "lab_check": "The conductance hasn't been checked against measurements. The work functions missed our check, on 24 clean faces of ten elements, in films of 1.5 nm or more, against Derry, Kern and Worth's recommended values (as arXiv:1902.07811 quotes them). On average r²SCAN's were 0.28 eV (5.9%) off, PBEsol's 0.20 eV (4.2%) and RPBE's 0.41 eV (8.7%), mostly too low, where our mark was 5%. Their changes between faces were 38 to 43% off, against a mark of 35%, though about 89% had the right sign.", "doubts": ["Some of these results are doubtful; see the notes after them."], "results": {"r²SCAN": {"ballistic_conductance_along": {"[111]": {"in_quanta_of_2e2_over_h": 1.76, "per_area_of_the_cross_section_per_fOhm_m2": 0.196, "the_bulk's_per_fOhm_m2": 1.32, "over_the_bulk's": 0.149, "quanta_with_the_chemical_potential_shifted_by_eV": {"-0.2": 3.4, "-0.1": 2.29, "+0.1": 2.01, "+0.2": 2.58}, "percent_in_the_up_spin": 51, "conductivity_over_the_bulk's_if_all_states_had_one_lifetime": 0.0386}}, "density_of_states_at_the_chemical_potential_per_eV_and_atom_of_the_conductor": 0.239, "the_bulk's_density_of_states": 0.409, "work_function_eV": 3.43, "excess_energy_eV_per_atom": 0.769, "excess_energy_per_nominal_surface_J_m2": 3.06, "moments_in_the_atoms'_spheres_muB": {"least": -0.05, "most": 0.46, "sum": 5.01}}, "PBEsol": {"lengths_scaled_by": 0.9933, "ballistic_conductance_along": {"[111]": {"in_quanta_of_2e2_over_h": 2.35, "per_area_of_the_cross_section_per_fOhm_m2": 0.264, "the_bulk's_per_fOhm_m2": 1.33, "over_the_bulk's": 0.198, "quanta_with_the_chemical_potential_shifted_by_eV": {"-0.2": 2.89, "-0.1": 3.31, "+0.1": 1.13, "+0.2": 2.51}, "percent_in_the_up_spin": 41, "conductivity_over_the_bulk's_if_all_states_had_one_lifetime": 0.0427}}, "density_of_states_at_the_chemical_potential_per_eV_and_atom_of_the_conductor": 0.547, "the_bulk's_density_of_states": 0.404, "work_function_eV": 3.21, "excess_energy_eV_per_atom": 0.786, "excess_energy_per_nominal_surface_J_m2": 3.17, "moments_in_the_atoms'_spheres_muB": {"least": -0.01, "most": 0.17, "sum": 2.05}}, "RPBE": {"lengths_scaled_by": 1.0095, "ballistic_conductance_along": {"[111]": {"in_quanta_of_2e2_over_h": 2.52, "per_area_of_the_cross_section_per_fOhm_m2": 0.275, "the_bulk's_per_fOhm_m2": 1.29, "over_the_bulk's": 0.213, "quanta_with_the_chemical_potential_shifted_by_eV": {"-0.2": 3.2, "-0.1": 2.05, "+0.1": 2.09, "+0.2": 1.7}, "percent_in_the_up_spin": 45, "conductivity_over_the_bulk's_if_all_states_had_one_lifetime": 0.0498}}, "density_of_states_at_the_chemical_potential_per_eV_and_atom_of_the_conductor": 0.521, "the_bulk's_density_of_states": 0.44, "work_function_eV": 3.22, "excess_energy_eV_per_atom": 0.632, "excess_energy_per_nominal_surface_J_m2": 2.47, "moments_in_the_atoms'_spheres_muB": {"least": -0.02, "most": 0.32, "sum": 3.93}}}, "agreement_on_the_conductance_per_area": {"[111]": {"range_across_methods_as_percent_of_their_mean": 32, "it_is": "below the bulk's in every method"}}, "inside_the_wire": {"about": "In r²SCAN. The shares of the conductance along [111] weigh each state by its projections on the atoms' spheres, which favour d orbitals.", "a_bond_joins_atoms_of_the_ideal_cut_within_A": 2.54, "percent_of_the_bulk's_bonds_lost": 22, "mean_change_in_a_bond's_length_percent": -2.6, "widest_distance_across_between_nuclei_A": 8.3, "percent_of_atoms_that_lost_a_bond": 56, "percent_of_the_conductance_on_those": 68}, "structure_in_r²SCAN": {"repeat_A": [[7.3346, 0.0, 0.0]], "currents'_directions": {"[111]": [1.0, 0.0, 0.0]}, "atoms_A": [["Ti", 0.0, 4.034, 8.016], ["N", 3.667, 4.092, 8.049], ["Ti", 2.444, 5.816, 8.016], ["Ti", 4.89, 4.925, 9.559], ["N", 6.112, 5.758, 8.049], ["N", 1.222, 4.925, 9.492], ["Ti", 4.891, 4.925, 6.581], ["Ti", 2.443, 3.237, 9.505], ["N", 1.223, 4.925, 6.463], ["N", 6.112, 3.135, 9.564], ["Ti", 0.0, 6.612, 9.504], ["N", 3.667, 6.715, 9.564], ["Ti", 2.324, 3.161, 6.444], ["Ti", 5.011, 2.236, 8.046], ["N", 6.071, 3.168, 6.517], ["N", 1.264, 2.303, 8.015], ["Ti", 0.122, 6.69, 6.441], ["Ti", -0.122, 3.998, 11.103], ["N", 3.709, 6.682, 6.519], ["N", 3.626, 4.061, 11.058], ["Ti", 4.767, 7.617, 8.046], ["Ti", 2.568, 5.852, 11.104], ["N", 1.18, 7.546, 8.014], ["N", 6.154, 5.788, 11.058], ["Ti", -0.083, 4.004, 5.172], ["N", 3.644, 4.068, 5.108], ["N", 3.69, 1.533, 9.5], ["Ti", 0.083, 1.556, 9.412], ["Ti", 2.53, 5.846, 5.172], ["Ti", 4.805, 2.477, 11.006], ["N", 1.199, 2.389, 10.985], ["N", 6.135, 5.783, 5.107], ["Ti", 0.0, 1.517, 6.563], ["N", 3.667, 1.536, 6.574], ["N", 6.09, 8.317, 9.499], ["Ti", 2.359, 8.293, 9.413], ["Ti", 4.976, 7.373, 11.005], ["N", 1.245, 7.46, 10.984], ["Ti", 2.443, 8.334, 6.563], ["Ti", 4.891, 4.926, 12.466], ["N", 6.112, 8.314, 6.573], ["N", 1.223, 4.924, 12.443], ["Ti", 4.652, 2.482, 5.22], ["Ti", 2.683, 0.837, 8.07], ["N", 1.049, 2.434, 5.167], ["N", 6.285, 0.766, 8.055], ["Ti", 2.21, 3.279, 12.301], ["N", 1.397, 7.417, 5.166], ["N", 5.938, 3.257, 12.37], ["Ti", 5.125, 7.368, 5.22], ["Ti", -0.236, 9.013, 8.069], ["N", 3.493, 9.085, 8.055], ["Ti", 0.236, 6.569, 12.301], ["N", 3.842, 6.593, 12.37]], "their_moments_muB": [-0.04, 0.01, -0.04, -0.04, 0.01, 0.01, 0.14, 0.14, -0.01, -0.01, 0.14, -0.01, 0.02, 0.02, -0.02, -0.02, 0.02, 0.02, -0.02, -0.02, 0.02, 0.02, -0.02, -0.02, 0.24, -0.03, -0.03, 0.24, 0.24, 0.24, -0.03, -0.03, 0.24, -0.02, -0.03, 0.24, 0.24, -0.03, 0.24, 0.24, -0.02, -0.02, 0.45, 0.45, 0.01, 0.01, 0.45, 0.01, 0.01, 0.45, 0.45, 0.01, 0.45, 0.01]}, "notes_on_the_results": {"doubts": ["It has moments in r²SCAN, unlike the bulk in these runs. r²SCAN tends to overestimate a metal's moments, so they may be too large or spurious.", "The methods differ by over half on the largest moment, which is part of their spread.", "In PBEsol the conductance changes by over half within 0.1 eV of the chemical potential, so a small error in the levels would move it much."]}, "run_times": ["r²SCAN relaxation of a bulk crystal, in VASP, 2 runs (2 atoms): 19 to 41 s each on 16 vCPUs (AMD EPYC).", "r²SCAN bands of a bulk crystal, in VASP (2 atoms): 343 s on 16 vCPUs (Intel Xeon).", "PBEsol relaxation of a bulk crystal, in VASP, 2 runs (2 atoms): 12 to 13 s each on 16 vCPUs (AMD EPYC, Intel Xeon).", "PBEsol bands of a bulk crystal, in VASP (2 atoms): 87 s on 16 vCPUs (Intel Xeon).", "RPBE relaxation of a bulk crystal, in VASP, 2 runs (2 atoms): 11 to 15 s each on 16 vCPUs (AMD EPYC, Intel Xeon).", "RPBE bands of a bulk crystal, in VASP (2 atoms): 105 s on 16 vCPUs (Intel Xeon).", "PBEsol relaxation of a wire, in VASP, 2 runs (54 atoms): 2,254 to 5,141 s each on 32 vCPUs (AMD EPYC, Intel Xeon).", "r²SCAN relaxation of a wire, in VASP, 2 runs (54 atoms): 1,965 to 3,183 s each on 32 vCPUs (AMD EPYC).", "r²SCAN single point of a wire, in VASP, 3 runs (54 atoms): 1,259 to 2,387 s each on 32 vCPUs (AMD EPYC).", "r²SCAN relaxation of a wire, in VASP, which ended unfinished (54 atoms): 6,262 s on 32 vCPUs (AMD EPYC).", "r²SCAN bands of a wire, in VASP (54 atoms): 16,836 s on 32 vCPUs (Intel Xeon).", "r²SCAN single point of a bulk crystal, in VASP (2 atoms): 54 s on 16 vCPUs (AMD EPYC).", "PBEsol bands of a wire, in VASP (54 atoms): 6,896 s on 32 vCPUs (AMD EPYC).", "PBEsol single point of a wire, in VASP (54 atoms): 1,715 s on 32 vCPUs (AMD EPYC).", "PBEsol single point of a bulk crystal, in VASP (2 atoms): 20 s on 16 vCPUs (AMD EPYC).", "RPBE bands of a wire, in VASP (54 atoms): 7,980 s on 32 vCPUs (AMD EPYC).", "RPBE single point of a wire, in VASP (54 atoms): 1,002 s on 32 vCPUs (AMD EPYC).", "RPBE single point of a bulk crystal, in VASP (2 atoms): 24 s on 16 vCPUs (AMD EPYC)."]}